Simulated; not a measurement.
{"formula": "C4H6N2O4S", "space_group": "P-1", "property": "Bader charges", "method": {"name": "r²SCAN+rVV10, with Bader's analysis of the density", "program": "our DFT code", "known_error": "In our tests on over 100 crystals, our DFT code's and VASP's mean charges of an element differed by 0.01 e in the median, and by about 0.3 e at most, in perchlorates, where our DFT code's match a calculation with all the electrons."}, "notes": ["Sites are numbered by element in the order of the structure's list, and are given only where an element's atoms differ by 0.05 e or more.", "A Bader charge is not an oxidation state: in a salt it's usually smaller, and in an alloy it also counts how the atoms share the space.", "Our own script averages the atoms' charges, and gives any maximum of the density on a bond between two like atoms of a non-metal or metalloid to those atoms.", "The remaining notes are on the crystal's structure and ground state.", "In a crystal of molecules, the gap in r²SCAN+rVV10 was typically 35 to 45% narrower than by G₀W₀ in our tests."], "values": {"mean_charges_e": {"C": 0.57, "H": 0.32, "O": -1.39, "N": -1.32, "S": 4.01}, "charges_of_unlike_sites_e": {"C1": 0.53, "C2": 0.61, "C3": 0.54, "C4": 0.59, "C5": 0.62, "C6": 0.62, "C7": 0.52, "C8": 0.53, "H1": 0.18, "H2": 0.17, "H3": 0.64, "H4": 0.57, "H5": 0.19, "H6": 0.14, "H7": 0.57, "H8": 0.19, "H9": 0.17, "H10": 0.2, "H11": 0.19, "H12": 0.64, "O1": -1.33, "O2": -1.41, "O3": -1.42, "O4": -1.42, "O5": -1.33, "O6": -1.42, "O7": -1.41, "O8": -1.42, "N1": -1.28, "N2": -1.36, "N3": -1.29, "N4": -1.36}, "mean_basin_volumes_Å3": {"C": 8.9, "H": 3.7, "O": 16.5, "N": 13.4, "S": 3.7}}, "structure": {"cell": {"a": 5.242, "b": 7.399, "c": 16.416, "alpha": 86.34, "beta": 88.01, "gamma": 76.8}, "sites": [["C", "2i", 0.0162, 0.3207, 0.3124], ["C", "2i", 0.0281, 0.765, 0.5267], ["C", "2i", 0.1048, 0.8477, 0.1502], ["C", "2i", 0.1515, 0.8366, 0.067], ["C", "2i", 0.1675, 0.3269, 0.9425], ["C", "2i", 0.1686, 0.3772, 0.3686], ["C", "2i", 0.1846, 0.8229, 0.5811], ["C", "2i", 0.2181, 0.3198, 0.8593], ["H", "2i", 0.0304, 0.3498, 0.2472], ["H", "2i", 0.0451, 0.7977, 0.4618], ["H", "2i", 0.0995, 0.7442, 0.9214], ["H", "2i", 0.1165, 0.2244, 0.7515], ["H", "2i", 0.2111, 0.9156, 0.1893], ["H", "2i", 0.2777, 0.3944, 0.9808], ["H", "2i", 0.2764, 0.8174, 0.7032], ["H", "2i", 0.2987, 0.8997, 0.0368], ["H", "2i", 0.3064, 0.4607, 0.3488], ["H", "2i", 0.3299, 0.9022, 0.5637], ["H", "2i", 0.3661, 0.3798, 0.8277], ["H", "2i", 0.3289, 0.3773, 0.5222], ["O", "2i", 0.1617, 0.7473, 0.862], ["O", "2i", 0.1836, 0.205, 0.6562], ["O", "2i", 0.3745, 0.4126, 0.1281], ["O", "2i", 0.3924, 0.9344, 0.403], ["O", "2i", 0.4246, 0.3987, 0.5724], ["O", "2i", 0.426, 0.7147, 0.2947], ["O", "2i", 0.4774, 0.8441, 0.7712], ["O", "2i", 0.4799, 0.9046, 0.9148], ["N", "2i", 0.017, 0.7496, 0.0214], ["N", "2i", 0.0783, 0.233, 0.8153], ["N", "2i", 0.1471, 0.3329, 0.448], ["N", "2i", 0.1555, 0.7784, 0.6604], ["S", "2i", 0.4531, 0.226, 0.6366], ["S", "2i", 0.4571, 0.771, 0.856]], "relaxed_in": "r²SCAN+rVV10", "starting_structure": "a measured one from the Crystallography Open Database"}, "ground_state": {"method": "r²SCAN+rVV10", "program": "our DFT code", "energy_above_hull_meV_per_atom": 214, "magnetic_order": "none"}, "run_times": {"this_property": ["Our DFT code, r²SCAN+rVV10 single point with Bader charges (68 atoms, 70 k-points): 76 s on 16 vCPUs (Intel Xeon)."]}}